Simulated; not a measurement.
{"formula": "AgVO2F2", "space_group": "P2_1/m", "property": "lattice thermal conductivity", "of": {"temperature_K": 300}, "method": {"name": "harmonic phonons by finite displacements in r²SCAN", "program": "Our DFT code for the forces and phonopy 4.13 for the interpolation, with our own scripts for the force constants and sums", "known_error": "In our tests of r²SCAN, 11 of 136 crystals with a measured structure had an imaginary mode, and in 7 crystals whose lowest mode was at 20i to 73i cm⁻¹, VASP's lay within 9 cm⁻¹ of it."}, "notes": ["Wavevectors q are in the reciprocal axes of the conventional cell.", "The remaining notes are on the crystal's structure and ground state.", "r²SCAN puts Cu's and Ag's filled d levels too high, so such a compound's gap is typically 0.8 to 1.5 eV too narrow, and can close."], "caution": "Some of these results are doubtful; see the notes after them.", "structure": {"cell": {"a": 6.589, "b": 3.515, "c": 7.101, "beta": 107.29}, "sites": [["Ag", "2e", 0.1159, 0.25, 0.2529], ["V", "2e", 0.3678, 0.25, 0.7978], ["O", "2e", 0.2068, 0.25, 0.5789], ["O", "2e", 0.5908, 0.25, 0.1302], ["F", "2e", 0.1432, 0.25, 0.9201], ["F", "2e", 0.6196, 0.25, 0.7355]], "relaxed_in": "r²SCAN", "starting_structure": "a calculated one from the Open Quantum Materials Database"}, "values": {"conductivity_W_per_m_K": null}, "ground_state": {"method": "r²SCAN", "program": "our DFT code", "energy_above_hull_meV_per_atom": 9, "magnetic_order": "none"}, "notes_on_the_results": {"notes": ["No conductivity was calculated, since the Boltzmann equation needs every phonon to be real.", "There are imaginary modes at 4 of the 8 wavevectors that were calculated. The lowest calculated mode is 102i cm⁻¹ at q = (0, 0, 1/2). It has 52% of its kinetic energy on V, 26% on F and 15% on O, and moves the atoms mostly along b. V moves furthest. So the crystal would distort at 0 K, unless zero-point motion prevents it. Heat can make such a structure stable, which harmonic phonons can't show."]}, "run_times": {"this_property": ["Our DFT code, r²SCAN single point (12 atoms, 192 k-points): 18 s on 4 vCPUs (Intel Xeon).", "Our DFT code, r²SCAN single point, 96 runs: from 7 s (12 atoms, 192 k-points) to 32 s (24 atoms, 96 k-points) on 16 vCPUs, summing to 31 min.", "Our DFT code, r²SCAN DFPT permittivity and Born charges with their ground state (12 atoms, 144 k-points, further k-points of its own for the field's response): 22 s on 16 vCPUs (AMD EPYC).", "phonopy, phonon spectrum and thermal properties from given force constants (12 atoms): 8 s on 4 vCPUs (Intel Xeon).", "phonopy, phonon density of states from given force constants (12 atoms): 4 s on 4 vCPUs (Intel Xeon).", "Together these used 8.4 vCPU-hours."]}}